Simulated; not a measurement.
{"formula": "Nb3TeCl7", "space_group": "P-3m1", "property": "relaxed structure and formation energy", "method": {"name": "r²SCAN+rVV10", "program": "dft", "known_error": "On layered crystals in our tests, it missed measured formation enthalpies by 0.08 eV per atom and volumes by 1.9% on average. Its competing phases and elements may have used any of our builds. Put on one zero, their energies agreed within 0.13 meV per atom in nine of ten, but about one magnetic run in fifty ended in another state."}, "notes": ["A learned potential took the relaxation's first steps, and DFT finished it. No distortion of lower symmetry was looked for, except any that an order of spins or orbitals brings, so the crystal may be unstable against one.", "The values with spin–orbit coupling rest on a further run, with no atom moved. All the others leave it out.", "The hull is built from a list of measured and predicted phases of these elements, in the same method. Most of those were relaxed by a learned potential and then loosely by DFT, which in a few left the potential's cell as it was.", "In our tests the cohesive energies of 22 transition metals missed by 0.4 eV per atom on average, and a compound carries its elements' errors in proportion.", "A label such as Cl1 counts that element's sites, in the structure's order.", "The formation energy is relative to bcc Nb, trigonal Te and Cl₂ molecules."], "caution": "Some of these results are doubtful; see the notes after them.", "structure": {"cell": {"a": 6.892, "c": 12.646}, "sites": [["Nb", "6i", 0.473, 0.527, 0.2399], ["Te", "2d", "1/3", "2/3", 0.4087], ["Cl", "2d", "1/3", "2/3", 0.8684], ["Cl", "6i", 0.1655, 0.8345, 0.6592], ["Cl", "6i", 0.1677, 0.8323, 0.1154]], "relaxed_in": "r²SCAN+rVV10", "before_relaxation": {"source": "a calculated one from the Materials Project", "space_group": "P-3m1", "cell": {"a": 6.958, "c": 13.245}, "sites": [["Nb", "6i", 0.4726, 0.5274, 0.2414], ["Te", "2d", "1/3", "2/3", 0.4027], ["Cl", "2d", "1/3", "2/3", 0.8624], ["Cl", "6i", 0.1666, 0.8334, 0.662], ["Cl", "6i", 0.1685, 0.8315, 0.1217]]}}, "values": {"formation_energy_eV_per_atom": -1.546, "energy_above_hull_meV_per_atom": 0, "cohesive_energy_eV_per_atom": 4.46, "band_gap_eV": 0.88, "gap_is_direct": true, "least_direct_gap_eV": 0.88, "density_g_per_cm3": 4.18, "volume_Å3_per_atom": 23.65, "magnetic_order": "none", "formation_energy_with_spin_orbit_eV_per_atom": -1.545, "band_gap_with_spin_orbit_eV": 0.88, "least_direct_gap_with_spin_orbit_eV": 0.88, "dimensions_of_bonding": 2, "is_polar": false, "nearest_neighbours_Å": {"Nb–Cl": 2.42, "Nb–Te": 2.71}, "neighbours": {"Nb": "5 Cl (2 at 2.42, 2 at 2.52 and 1 at 2.69 Å), 1 Te at 2.71 Å and 2 Nb at 2.89 Å [NbCl₅Te octahedron, uneven bonds, angles 79 to 110°]", "Te": "3 Nb at 2.71 Å", "Cl1": "3 Nb at 2.69 Å", "Cl2": "2 Nb at 2.52 Å (105° apart)", "Cl3": "2 Nb at 2.42 Å (73° apart)"}, "lowest_mixture_of_other_formulas": [{"formula": "Nb3Cl8", "space_group": "P-3m1", "share_of_atoms": 0.875, "formation_energy_eV_per_atom": -1.655, "structure_is_from": "the Materials Project"}, {"formula": "NbTe2", "space_group": "C2/m", "share_of_atoms": 0.068, "formation_energy_eV_per_atom": -0.547, "structure_is_from": "the Materials Project"}, {"formula": "NbTe4", "space_group": "P4/ncc", "share_of_atoms": 0.057, "formation_energy_eV_per_atom": -0.385, "structure_is_from": "the Materials Project"}], "energy_above_that_mixture_meV_per_atom": -39}, "notes_on_the_results": {"notes": ["Through its 1 Te and 5 Cl, Nb shares edges with 4 Nb.", "The strongest bonds, judged by their lengths, form layers, and the shortest contact between those is Cl–Cl at 3.54 Å.", "Another structure of this formula, one built by analogy with a form of Nb₃TeI₇, in space group P6_3mc, lies 14 meV per atom above the crystal.", "No lower state came from starting with parallel or opposed spins.", "The band gap is direct, at M.", "At its size, the gap in r²SCAN+rVV10 is typically 20 to 40% too narrow, by our tests, and can be under half the real one."]}, "run_times": {"relaxation_and_ground_state": ["r²SCAN+rVV10 single point, 3 runs (22 atoms): from 10 s (36 k-points, spin-polarised) to 18 s (36 k-points, spin-polarised, light settings) on 16 vCPUs (AMD EPYC), summing to 43 s.", "r²SCAN+rVV10 single point, 2 runs (22 atoms, 36 k-points): 9 s (light settings) and 12 s on 4 vCPUs (AMD EPYC).", "r²SCAN+rVV10 relaxation, 2 runs (22 atoms): 14 s (108 k-points, 2 steps) and 25 s (75 k-points, 8 steps) on 16 vCPUs (AMD EPYC).", "r²SCAN+rVV10 single point with band energies, 3 runs (22 atoms, 75 k-points): from 11 s (bands at 18 k-points) to 13 s (bands at 11 k-points) on 16 vCPUs (AMD EPYC), summing to 37 s.", "r²SCAN+rVV10+SOC single point with band energies (22 atoms, 36 k-points, bands at 9 k-points): 19 s on 16 vCPUs (AMD EPYC).", "Together these used 38 vCPU-minutes."]}}